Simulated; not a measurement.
{"material": "amorphous Ti₀.₉Dy₀.₁O₁.₉₅ on Ga₂AsP", "family": "amorphous insulators on silicon, germanium and other cubic channels", "design": {"channel": "Ga2AsP", "host": "Ti", "guest": "Dy", "share": 0.1, "nitrogen": 0}, "what": "one cell of amorphous Ti₀.₉Dy₀.₁O₁.₉₅", "formula": "Dy4Ti32O70", "method": "Quenched from the melt with the learned potential PET-MAD, which also gave the vibrations, and relaxed with its cell in r²SCAN (our DFT code). The gap with vibrations is from one snapshot, so its difference from the gap at rest is noisy. A gap is at Γ. It passes over one filled level for every 20 anions, and up to as many empty ones that are spread over fewer than ten atoms. The number of empty levels that are passed over is 0 in r²SCAN, 0 in HSE06, and in dielectric-dependent PBE0 0 at rest and 4 in the snapshot. So those four gaps may not all end on the same level. With no empty level passed over in each, and the same filled ones, the gaps would be 3.35, 4.54, 5.04 and 4.43 eV. Our DFT code is version 0.2.0, and VASP is version 6.6.1, in our patched build r10. PET-MAD gives forces in two ways, as the gradient of its energy and by a quicker direct prediction, which needn't agree with it. This cell was quenched with the gradient, and the glasses in the method's own check against measurements with the direct forces. The optical permittivity is from r²SCAN in VASP.", "check_against_measurements": {"summary": "This method failed its check, against internal photoemission from one group on 12 channels and photoemission from seven groups on silicon. Between channels, a change in the insulator's conduction edge over the channel's valence edge was 0.68 eV off (root mean square), where 0.5 was allowed and predicting no change gives 0.70. A change of insulator was 0.69 eV off for electrons, against 0.64, and 0.87 for holes, against 0.92. Without silica, both were about twice as far off as predicting no change. Against internal photoemission, the conduction edges of insulators other than silica lay 0.5 eV too low on silicon, on average, and 0.5 eV too high on germanium. Barriers for holes were 0.7 eV too high on average, and Al₂O₃'s and HfO₂'s on silicon 0.9 to 2.3 eV too high. Nine of the alloy channels weren't compared, SiGe among them. The channel's gap, which the barrier for electrons subtracts, is unchecked, as are the density, the permittivity and the bonds.", "properties": {}}, "known_limit": "Where our DFT code holds a lanthanide's 4f shell in the core, it uses pslibrary's PAW files with an added f projector. That projector was set by agreement with VASP, so a repeat in VASP isn't wholly independent.", "caveats": ["The learned potential treated Dy as Y. DFT has Dy with its 4f shell in the core, so the edges leave out any 4f levels.", "By our own rule, a cell is partly crystallised if its cations' strongest Bragg peak is over half a perfect crystal's. Glassy ones have 0.15 to 0.4 of it, and some lie between.", "The hybrid's gaps of these glasses can miss those of real films by about 2 eV either way. Silica's is 9.9 eV against a measured 8.9 (Afanas'ev and Stesmans, 2000)."], "quench_ps": 14.1, "partly_crystallised": false, "density_g_cm3": 3.951, "optical_permittivity_zz": 4.497, "gap_ev": {"r2scan": 3.347, "hse06": 4.537, "dielectric_dependent_pbe0": 5.041, "dielectric_dependent_pbe0_with_vibrations": 4.844}, "cations": {"Dy": {"anions_around": 7.0, "median_bond_angstrom": 2.321}, "Ti": {"anions_around": 5.281, "median_bond_angstrom": 1.906}}, "largest_force_left_ev_angstrom": 0.053, "structure_from_learned_potential": {"lattice_angstrom": [[11.125, 0.0, 0.0], [0.0, 11.125, 0.0], [0.0, 0.0, 11.125]], "sites_fractional": [["O", 0.532, 0.5293, 0.5332], ["O", 0.009, 0.5509, 0.6833], ["O", 0.6627, 0.3292, 0.5116], ["O", 0.7013, 0.1353, 0.1941], ["O", 0.5942, 0.7918, 0.3628], ["O", 0.3343, 0.8966, 0.9004], ["Ti", 0.4185, 0.9135, 0.7387], ["Ti", 0.8002, 0.5274, 0.2537], ["Ti", 0.8311, 0.0478, 0.1756], ["Ti", 0.8286, 0.6389, 0.9839], ["Ti", 0.7491, 0.3866, 0.8389], ["Ti", 0.0843, 0.6729, 0.6421], ["Ti", 0.5121, 0.1817, 0.9094], ["O", 0.4415, 0.003, 0.209], ["O", 0.7184, 0.6675, 0.6261], ["O", 0.147, 0.7203, 0.0462], ["Ti", 0.534, 0.1286, 0.2257], ["O", 0.1518, 0.0954, 0.7982], ["O", 0.3018, 0.7306, 0.2397], ["Ti", 0.0354, 0.2237, 0.7818], ["O", 0.6854, 0.141, 0.6467], ["O", 0.7156, 0.4093, 0.199], ["Ti", 0.2415, 0.3205, 0.0099], ["Dy", 0.5415, 0.416, 0.1151], ["O", 0.1412, 0.581, 0.2689], ["O", 0.5454, 0.5951, 0.2382], ["O", 0.5615, 0.7992, 0.0835], ["O", 0.9062, 0.9187, 0.4288], ["O", 0.4641, 0.2542, 0.3187], ["Ti", 0.6709, 0.7714, 0.2036], ["Ti", 0.5236, 0.921, 0.4499], ["Ti", 0.3652, 0.5192, 0.5603], ["O", 0.0213, 0.2987, 0.1432], ["Ti", 0.2526, 0.6203, 0.1267], ["O", 0.8454, 0.4246, 0.5855], ["O", 0.352, 0.3759, 0.485], ["O", 0.1613, 0.8271, 0.4058], ["O", 0.3612, 0.4596, 0.2221], ["Ti", 0.2129, 0.6769, 0.3892], ["O", 0.1782, 0.4681, 0.0754], ["O", 0.5362, 0.8783, 0.6101], ["O", 0.9144, 0.0106, 0.0376], ["O", 0.3873, 0.5084, 0.7232], ["Ti", 0.2348, 0.0314, 0.9303], ["O", 0.1568, 0.0705, 0.3638], ["O", 0.1091, 0.8898, 0.888], ["O", 0.4802, 0.2768, 0.7657], ["Dy", 0.031, 0.4396, 0.5105], ["O", 0.0005, 0.814, 0.6806], ["O", 0.3291, 0.1606, 0.9527], ["Dy", 0.2585, 0.9258, 0.245], ["O", 0.1671, 0.0044, 0.0795], ["O", 0.625, 0.3321, 0.932], ["Ti", 0.3225, 0.3393, 0.3142], ["O", 0.3792, 0.652, 0.4421], ["O", 0.8325, 0.7093, 0.2962], ["O", 0.12, 0.2996, 0.9047], ["O", 0.8978, 0.1838, 0.4911], ["O", 0.8422, 0.2632, 0.771], ["O", 0.0219, 0.6645, 0.4632], ["Ti", 0.2457, 0.0097, 0.521], ["O", 0.7553, 0.9055, 0.1994], ["O", 0.7004, 0.7094, 0.883], ["O", 0.659, 0.1004, 0.9029], ["O", 0.3797, 0.3889, 0.9577], ["O", 0.7087, 0.5568, 0.4053], ["Ti", 0.7568, 0.0708, 0.7772], ["Ti", 0.4855, 0.4317, 0.825], ["Ti", 0.2327, 0.7569, 0.9053], ["Ti", 0.0536, 0.9553, 0.7315], ["O", 0.5001, 0.7693, 0.8029], ["O", 0.2535, 0.2398, 0.1729], ["Ti", 0.0187, 0.8831, 0.0485], ["Ti", 0.0393, 0.4599, 0.1899], ["O", 0.2014, 0.5695, 0.5373], ["Ti", 0.105, 0.2072, 0.2455], ["O", 0.0802, 0.0258, 0.575], ["Ti", 0.5445, 0.6295, 0.3881], ["O", 0.9341, 0.4557, 0.3275], ["O", 0.2036, 0.6874, 0.7685], ["O", 0.3643, 0.9281, 0.4257], ["Ti", 0.5299, 0.7031, 0.9569], ["O", 0.5491, 0.5427, 0.9548], ["O", 0.1425, 0.329, 0.3515], ["Ti", 0.791, 0.2623, 0.584], ["O", 0.4662, 0.0523, 0.7876], ["O", 0.5093, 0.2117, 0.0814], ["O", 0.0273, 0.8508, 0.21], ["O", 0.6443, 0.4558, 0.7333], ["O", 0.844, 0.4983, 0.8978], ["O", 0.9221, 0.7665, 0.9813], ["O", 0.328, 0.1336, 0.5552], ["Ti", 0.6617, 0.7744, 0.7311], ["O", 0.9273, 0.5446, 0.1164], ["O", 0.9318, 0.0609, 0.7693], ["O", 0.5727, 0.0688, 0.4205], ["Ti", 0.9623, 0.781, 0.3554], ["Ti", 0.9876, 0.0564, 0.436], ["Dy", 0.5036, 0.2176, 0.5483], ["O", 0.7419, 0.9131, 0.7437], ["O", 0.0668, 0.2937, 0.6498], ["O", 0.956, 0.1086, 0.2717], ["O", 0.2706, 0.9149, 0.6621], ["O", 0.357, 0.6678, 0.994], ["O", 0.7277, 0.6383, 0.1135], ["Ti", 0.701, 0.5103, 0.5643]]}, "structure_after_r2scan": {"lattice_angstrom": [[10.944, 0.291, -0.037], [0.291, 11.687, 0.164], [-0.037, 0.164, 10.86]], "sites_fractional": [["O", 0.5283, 0.541, 0.5383], ["O", 0.9972, 0.5689, 0.6819], ["O", 0.6563, 0.3277, 0.5317], ["O", 0.7231, 0.1145, 0.2368], ["O", 0.5774, 0.7777, 0.3422], ["O", 0.3392, 0.8962, 0.8845], ["Ti", 0.4265, 0.9037, 0.7192], ["Ti", 0.8035, 0.5398, 0.2525], ["Ti", 0.8497, 0.0184, 0.1935], ["Ti", 0.8282, 0.6407, 0.9794], ["Ti", 0.7656, 0.3814, 0.8579], ["Ti", 0.0703, 0.6856, 0.6362], ["Ti", 0.5119, 0.1835, 0.9427], ["O", 0.4735, 0.9834, 0.2484], ["O", 0.7285, 0.6435, 0.6191], ["O", 0.1417, 0.7401, 0.0351], ["Ti", 0.5575, 0.1139, 0.2603], ["O", 0.1174, 0.1053, 0.809], ["O", 0.299, 0.7524, 0.2329], ["Ti", 0.0584, 0.2581, 0.7932], ["O", 0.7069, 0.1471, 0.6609], ["O", 0.7355, 0.4229, 0.1964], ["Ti", 0.2478, 0.3437, 0.0477], ["Dy", 0.5482, 0.4029, 0.1276], ["O", 0.1583, 0.5928, 0.2697], ["O", 0.504, 0.5674, 0.2385], ["O", 0.5452, 0.7862, 0.0696], ["O", 0.8859, 0.9527, 0.3871], ["O", 0.4757, 0.2238, 0.3599], ["Ti", 0.6647, 0.7809, 0.1905], ["Ti", 0.5132, 0.9131, 0.4288], ["Ti", 0.361, 0.5277, 0.5691], ["O", 0.0508, 0.3365, 0.1369], ["Ti", 0.2528, 0.6496, 0.1202], ["O", 0.8515, 0.4208, 0.5745], ["O", 0.3537, 0.396, 0.4894], ["O", 0.1428, 0.8409, 0.3806], ["O", 0.3592, 0.395, 0.2196], ["Ti", 0.2046, 0.6938, 0.3881], ["O", 0.197, 0.4962, 0.0724], ["O", 0.5225, 0.8317, 0.5858], ["O", 0.9095, 0.0133, 0.0359], ["O", 0.3885, 0.4944, 0.7333], ["Ti", 0.2333, 0.027, 0.9198], ["O", 0.1543, 0.0804, 0.3672], ["O", 0.1047, 0.8961, 0.8719], ["O", 0.4939, 0.265, 0.7795], ["Dy", 0.0418, 0.4512, 0.519], ["O", 0.9909, 0.8289, 0.6634], ["O", 0.3623, 0.1159, 0.94], ["Dy", 0.2655, 0.9416, 0.2483], ["O", 0.1738, 0.9888, 0.0685], ["O", 0.6448, 0.3224, 0.9514], ["Ti", 0.3292, 0.312, 0.3496], ["O", 0.3688, 0.6627, 0.4471], ["O", 0.8239, 0.7238, 0.2978], ["O", 0.153, 0.3119, 0.9164], ["O", 0.8952, 0.1975, 0.482], ["O", 0.878, 0.2806, 0.7778], ["O", 0.0215, 0.6867, 0.4562], ["Ti", 0.2392, 0.0436, 0.5271], ["O", 0.735, 0.9076, 0.1651], ["O", 0.6931, 0.6865, 0.8726], ["O", 0.636, 0.0779, 0.9153], ["O", 0.3989, 0.3522, 0.9743], ["O", 0.6994, 0.5548, 0.395], ["Ti", 0.7076, 0.0284, 0.7734], ["Ti", 0.4966, 0.4149, 0.832], ["Ti", 0.2362, 0.7702, 0.8877], ["Ti", 0.0217, 0.9639, 0.727], ["O", 0.4898, 0.7514, 0.794], ["O", 0.2512, 0.211, 0.173], ["Ti", 0.0056, 0.882, 0.0261], ["Ti", 0.0536, 0.4858, 0.1915], ["O", 0.1941, 0.5815, 0.5404], ["Ti", 0.1036, 0.223, 0.2465], ["O", 0.0643, 0.039, 0.5745], ["Ti", 0.5284, 0.6255, 0.379], ["O", 0.9504, 0.4763, 0.329], ["O", 0.2042, 0.7046, 0.7503], ["O", 0.3492, 0.9464, 0.4393], ["Ti", 0.5321, 0.6833, 0.9507], ["O", 0.5382, 0.5253, 0.9621], ["O", 0.1489, 0.3224, 0.366], ["Ti", 0.799, 0.2673, 0.595], ["O", 0.5136, 0.0268, 0.7138], ["O", 0.5241, 0.2015, 0.1161], ["O", 0.9891, 0.8647, 0.1949], ["O", 0.654, 0.4437, 0.7444], ["O", 0.8477, 0.496, 0.9139], ["O", 0.9067, 0.7735, 0.9659], ["O", 0.3176, 0.1651, 0.5468], ["Ti", 0.647, 0.7483, 0.7085], ["O", 0.9383, 0.5713, 0.1161], ["O", 0.8802, 0.0225, 0.7781], ["O", 0.5882, 0.0402, 0.4482], ["Ti", 0.9488, 0.8016, 0.35], ["Ti", 0.9802, 0.0733, 0.4251], ["Dy", 0.517, 0.1912, 0.5787], ["O", 0.7172, 0.8788, 0.7255], ["O", 0.0979, 0.3145, 0.6527], ["O", 0.9672, 0.1261, 0.2536], ["O", 0.2739, 0.944, 0.6643], ["O", 0.3516, 0.6725, 0.9826], ["O", 0.7217, 0.6413, 0.1119], ["Ti", 0.6994, 0.5008, 0.5606]]}, "run_times": ["r²SCAN and HSE06 on the channel's crystal in our DFT code (8 atoms): 49 s on 16 vCPUs (AMD EPYC).", "melt and quench of the insulator on the channel with PET-MAD, 10 runs (224 atoms): 510 to 1,160 s each on 16 vCPUs (AMD EPYC, Intel Xeon).", "r²SCAN relaxation of the stack in our DFT code, 10 runs (224 atoms): 182 to 476 s each on 16 vCPUs (AMD EPYC, Intel Xeon).", "melt, quench and vibrations of the glass with PET-MAD, on its energy's gradient, 6 runs (106 atoms): 3,571 to 3,688 s each on 4 vCPUs (AMD EPYC).", "r²SCAN relaxation of the glass in our DFT code, 6 runs (106 atoms): 154 to 580 s each on 16 vCPUs (AMD EPYC).", "levels of the glass in our DFT code, once with HSE06 and twice with dielectric-dependent PBE0, 6 runs (106 atoms): 345 to 562 s each on 16 vCPUs (AMD EPYC, Intel Xeon)."]}